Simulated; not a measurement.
{"material": "amorphous SiO₂/largely crystalline HfO₂ with an oxide layer of 75% Lu and 25% Ge", "family": "dipole layers between amorphous silica and largely crystalline hafnia", "design": {"dopant": "Ge", "codopant": "Lu", "share": 75}, "added_cations_1e14_per_cm2": {"Ge": 1.81, "Lu": 5.44}, "method": "Learned potentials made this structure. NEP89 quenched the two films, and PET-MAD relaxed them, and then, with every mass set to 25 u, melted the middle of the stack at 5000 K, held it at 3200 K for 4.5 ps, cooled it to 1400 K in 9 ps and then to 100 K, and relaxed it. r²SCAN at 500 eV (PAW, Γ point, dipole correction) then relaxed it for up to 12 steps, towards 0.12 eV/Å. Atoms tagged 0 stayed where the potentials put them, and those tagged 2 moved as one body. The undoped stacks' and crystalline oxides' values were calculated beforehand in the DFT code, with the same PAW files. A threshold shift is the vacuum step of a blank, which is the same stack with a layer of HfO₂, less this stack's.", "check_against_measurements": "This method missed its check: for six elements, differences between mean shifts were 0.32 V off, where 0.25 was allowed and predicting no change gives 0.44. That supports a large change's direction, and not its size. The other quantities are unchecked. No measured shift was compared for Ge. No measured shift was compared for Lu.", "limits": "There is no silicon channel, gate metal or fixed charge, and the layer was put at the interface by hand. The potentials have no explicit long-range electrostatics. PET-MAD's energies favour large dipoles more than r²SCAN's do, so it probably exaggerates differences between layers. The slab's free faces can set its gap. The melt's height is fixed by an assumed volume for each oxide, which the added thickness mostly repeats.", "note": "This is one small glass. Its step scatters from glass to glass by 0.6 to 1.2 V, depending on the layer, so only the mean of many is a prediction. A state's shares are as the DFT code divides it among the atoms, and another division would give other shares.", "zero_of_the_shifts": "The blank only adds HfO₂ to HfO₂, which should shift nothing, yet its vacuum step lies 0.26 ± 0.05 V from that of the stack with no layer, for an unknown cause. So the zero of these shifts is unsure by about that much, and those from the blank were mostly more negative than the measured ones. This layer's mean shift is negative from the blank and positive from the stack with no layer, so the calculation doesn't show which way it moves a threshold.", "threshold_shift_of_all_cells_V": {"mean": -0.256, "standard_error": 0.082, "cells": 127, "mean_from_the_stack_with_no_layer": 0.015}, "r2SCAN": {"vacuum_step_hafnia_less_silica_eV": -0.945, "slab_gap_eV": 0.756, "highest_filled_state_shares": {"O": 0.96, "Si": 0.0, "Hf": 0.04, "Lu": 0.0, "Ge": 0.0}, "lowest_empty_state_shares": {"O": 0.51, "Si": 0.0, "Hf": 0.04, "Lu": 0.0, "Ge": 0.45}, "threshold_shift_V": -1.054, "largest_force_left_eV_per_angstrom": 0.896, "dopants": {"Ge": {"effective_coordination_number": 3.48, "oxygen_bond_angstrom": 1.731, "share_of_its_oxygens_on_Si": 0.0, "share_of_its_oxygens_on_Hf": 1.0}, "Lu": {"effective_coordination_number": 5.1, "oxygen_bond_angstrom": 2.193, "share_of_its_oxygens_on_Si": 0.62, "share_of_its_oxygens_on_Hf": 0.58}}, "Si_O_Si_bridges": 40, "oxygens_on_one_Si": 16, "O_O_bonds": 0}, "HSE06_on_that_structure": {"vacuum_step_hafnia_less_silica_eV": -1.035, "slab_gap_eV": 1.729}, "structure_from_the_learned_potentials": {"cell_angstrom": [10.5, 10.5, 29.0], "elements": "O O O O Si O O Si O O O Si O O Si O O Si O O O O O O O O O O Si O Si O Si O O Si O Si O O O O Si O Si O O Si O O Si Si Si O O Si O O O O O Si Si O Si Si O Si Si Si O O O O O O O O O O O Hf Hf O Hf Hf O O O O O O O O O O O O O Hf O Hf O Hf O O O Hf O O O O Hf O O O O O Hf O Hf O Hf Hf Hf Hf Hf Hf Hf Hf O O O Hf Hf O O Hf O O O Hf O Hf Lu O Lu Lu O Lu Ge Ge O O O O O O O Lu O O O O Lu", "tags": "101111010100111100110011010010011000100010010101010101110000000101001001112111112221212111222121222222121211122211112212112111112122122222221112111111111111111111111", "positions_angstrom": [[1.191, 9.951, 9.697], [8.316, 8.392, 5.415], [6.088, 3.07, 9.819], [1.129, 2.17, 9.652], [1.198, 9.026, 11.051], [7.399, 9.523, 12.325], [6.318, 6.711, 5.236], [4.652, 4.621, 15.566], [1.421, 1.264, 5.49], [6.661, 0.557, 10.231], [6.534, 1.057, 5.915], [5.37, 5.598, 5.928], [5.06, 9.096, 10.159], [4.378, 5.077, 9.496], [7.879, 10.218, 10.977], [2.46, 1.238, 12.373], [9.181, 1.003, 5.556], [1.27, 0.757, 8.787], [8.877, 0.919, 11.35], [0.344, 2.851, 12.106], [0.269, 9.429, 5.691], [5.67, 9.144, 5.723], [0.827, 4.872, 10.602], [3.349, 7.412, 9.184], [2.613, 5.385, 7.531], [3.942, 3.367, 11.425], [7.86, 4.992, 8.092], [8.038, 2.604, 7.273], [5.132, 4.117, 10.551], [3.978, 0.631, 5.691], [2.709, 4.539, 6.147], [9.18, 6.208, 9.946], [6.992, 8.703, 13.626], [3.137, 3.019, 6.444], [5.168, 0.045, 7.988], [8.206, 8.943, 8.315], [2.812, 8.887, 11.468], [0.126, 0.5, 6.074], [1.202, 4.577, 5.554], [2.591, 0.856, 7.86], [0.353, 9.604, 12.236], [9.595, 8.329, 7.736], [6.825, 8.054, 5.997], [7.33, 9.444, 15.045], [2.78, 1.459, 6.359], [3.998, 1.044, 10.16], [8.992, 4.563, 5.753], [10.394, 6.217, 11.052], [10.44, 6.802, 5.762], [4.96, 1.07, 12.588], [10.389, 5.257, 6.235], [3.96, 7.996, 10.602], [3.793, 6.082, 8.372], [0.752, 7.517, 10.711], [9.342, 3.543, 9.866], [3.84, 1.754, 11.658], [3.939, 5.173, 5.259], [8.042, 10.459, 7.749], [7.034, 8.044, 7.626], [0.086, 0.824, 7.686], [4.993, 6.322, 7.328], [9.786, 8.22, 6.121], [7.77, 4.099, 6.742], [8.3, 9.05, 9.912], [9.235, 4.966, 8.962], [5.197, 0.119, 9.613], [6.305, 4.276, 6.084], [5.329, 0.082, 6.365], [0.395, 3.281, 10.565], [7.97, 1.132, 6.638], [10.423, 5.112, 7.87], [7.594, 7.235, 13.589], [0.323, 4.663, 18.351], [7.911, 4.92, 15.22], [5.719, 7.083, 23.71], [9.596, 7.075, 20.032], [8.292, 4.219, 17.63], [4.268, 2.006, 17.913], [6.202, 10.284, 17.266], [4.462, 6.928, 11.641], [8.482, 1.832, 21.948], [1.762, 8.828, 23.336], [4.348, 0.08, 22.237], [7.339, 1.99, 16.189], [9.596, 3.582, 22.237], [7.306, 5.303, 13.266], [5.76, 5.326, 21.754], [5.372, 4.933, 17.031], [4.757, 3.076, 15.239], [0.278, 4.264, 15.572], [8.161, 7.078, 23.762], [2.909, 0.079, 23.761], [3.233, 5.33, 21.948], [10.457, 9.554, 16.751], [0.468, 7.081, 23.708], [4.303, 3.65, 20.112], [5.719, 3.579, 23.712], [0.511, 8.828, 21.751], [2.91, 3.579, 23.764], [1.761, 5.329, 23.336], [8.161, 0.079, 23.76], [7.014, 8.828, 23.337], [9.607, 5.947, 12.428], [1.762, 1.827, 23.336], [4.484, 0.237, 15.329], [0.51, 5.33, 21.75], [1.509, 2.187, 19.134], [1.575, 5.368, 16.856], [3.034, 5.365, 18.203], [3.232, 1.831, 21.948], [8.484, 8.829, 21.947], [8.481, 5.33, 21.946], [10.083, 8.2, 18.298], [9.424, 3.496, 20.084], [8.978, 6.674, 17.592], [9.772, 2.037, 17.505], [8.16, 3.581, 23.764], [5.76, 1.821, 21.754], [7.275, 5.838, 16.89], [0.509, 1.82, 21.752], [3.283, 8.782, 19.404], [6.839, 5.711, 19.066], [7.012, 1.828, 23.338], [5.217, 8.941, 15.901], [5.408, 1.607, 16.391], [1.883, 9.102, 16.218], [3.362, 1.958, 19.587], [8.833, 5.347, 19.337], [4.347, 3.58, 22.24], [8.973, 3.195, 15.908], [2.91, 7.079, 23.762], [5.76, 8.827, 21.754], [8.443, 9.41, 18.363], [9.598, 0.08, 22.235], [7.012, 5.329, 23.338], [3.232, 8.829, 21.947], [0.469, 3.581, 23.706], [4.348, 7.081, 22.237], [5.72, 0.08, 23.71], [0.468, 0.08, 23.708], [3.868, 0.072, 20.076], [4.761, 5.343, 19.134], [4.216, 7.096, 20.004], [9.598, 7.08, 22.235], [8.603, 0.146, 16.381], [5.353, 8.611, 13.805], [7.652, 2.696, 11.175], [3.56, 10.166, 13.477], [9.594, 1.503, 14.873], [3.644, 6.591, 13.555], [6.653, 9.023, 18.619], [0.005, 2.959, 18.775], [3.3, 8.206, 15.014], [8.332, 3.62, 13.007], [6.276, 7.653, 17.066], [3.608, 9.103, 17.443], [3.14, 5.184, 15.513], [6.222, 4.718, 11.658], [1.08, 7.252, 16.762], [0.334, 4.574, 13.447], [1.829, 5.841, 13.149], [1.408, 8.762, 19.029], [5.419, 5.494, 14.393], [1.719, 10.355, 14.689], [0.358, 0.916, 13.214]]}, "structure_after_r2SCAN": {"cell_angstrom": [10.5, 10.5, 29.0], "elements": "O O O O Si O O Si O O O Si O O Si O O Si O O O O O O O O O O Si O Si O Si O O Si O Si O O O O Si O Si O O Si O O Si Si Si O O Si O O O O O Si Si O Si Si O Si Si Si O O O O O O O O O O O Hf Hf O Hf Hf O O O O O O O O O O O O O Hf O Hf O Hf O O O Hf O O O O Hf O O O O O Hf O Hf O Hf Hf Hf Hf Hf Hf Hf Hf O O O Hf Hf O O Hf O O O Hf O Hf Lu O Lu Lu O Lu Ge Ge O O O O O O O Lu O O O O Lu", "tags": "101111010100111100110011010010011000100010010101010101110000000101001001112111112221212111222121222222121211122211112212112111112122122222221112111111111111111111111", "positions_angstrom": [[1.208, 9.995, 9.758], [8.316, 8.392, 5.415], [6.104, 3.01, 9.787], [1.138, 2.194, 9.614], [1.234, 8.992, 11.044], [7.36, 9.484, 12.369], [6.318, 6.711, 5.236], [4.541, 4.663, 15.306], [1.421, 1.264, 5.49], [6.68, 0.553, 10.278], [6.534, 1.057, 5.915], [5.37, 5.598, 5.928], [5.093, 9.114, 10.154], [4.372, 5.047, 9.476], [7.868, 10.169, 11.013], [2.419, 1.272, 12.28], [9.181, 1.003, 5.556], [1.27, 0.757, 8.787], [8.91, 0.839, 11.411], [0.308, 2.868, 12.039], [0.269, 9.429, 5.691], [5.67, 9.144, 5.723], [0.788, 4.894, 10.594], [3.36, 7.425, 9.163], [2.613, 5.385, 7.531], [4.014, 3.371, 11.442], [7.86, 4.992, 8.092], [8.038, 2.604, 7.273], [5.173, 4.094, 10.494], [3.978, 0.631, 5.691], [2.709, 4.539, 6.147], [9.148, 6.209, 9.937], [6.85, 8.71, 13.669], [3.137, 3.019, 6.444], [5.168, 0.045, 7.988], [8.206, 8.943, 8.315], [2.846, 8.808, 11.464], [0.126, 0.5, 6.074], [1.202, 4.577, 5.554], [2.591, 0.856, 7.86], [0.482, 9.504, 12.323], [9.595, 8.329, 7.736], [6.825, 8.054, 5.997], [7.073, 9.474, 15.113], [2.78, 1.459, 6.359], [4.026, 1.057, 10.161], [8.992, 4.563, 5.753], [10.37, 6.255, 11.029], [10.44, 6.802, 5.762], [4.9, 1.038, 12.636], [10.389, 5.257, 6.235], [4.02, 7.987, 10.554], [3.793, 6.082, 8.372], [0.69, 7.55, 10.604], [9.335, 3.532, 9.847], [3.855, 1.759, 11.649], [3.939, 5.173, 5.259], [8.042, 10.459, 7.749], [7.034, 8.044, 7.626], [0.086, 0.824, 7.686], [4.993, 6.322, 7.328], [9.786, 8.22, 6.121], [7.77, 4.099, 6.742], [8.285, 9.031, 9.926], [9.235, 4.966, 8.962], [5.219, 0.136, 9.602], [6.305, 4.276, 6.084], [5.329, 0.082, 6.365], [0.389, 3.298, 10.503], [7.97, 1.132, 6.638], [10.423, 5.112, 7.87], [7.507, 7.27, 13.753], [0.201, 4.639, 18.088], [7.734, 4.912, 15.038], [5.788, 7.052, 23.39], [9.641, 6.982, 19.747], [8.215, 4.208, 17.348], [4.179, 2.075, 17.675], [5.932, 10.297, 17.411], [4.542, 6.881, 11.543], [8.551, 1.801, 21.627], [1.831, 8.798, 23.016], [4.417, 0.049, 21.917], [7.227, 1.975, 15.992], [9.665, 3.551, 21.916], [7.383, 5.376, 13.088], [5.829, 5.295, 21.434], [5.218, 5.011, 16.787], [4.64, 3.103, 15.004], [0.181, 4.216, 15.375], [8.23, 7.047, 23.442], [2.978, 0.048, 23.44], [3.302, 5.299, 21.628], [10.198, 9.392, 16.466], [0.538, 7.05, 23.388], [4.27, 3.609, 19.82], [5.788, 3.548, 23.391], [0.58, 8.797, 21.431], [2.979, 3.548, 23.444], [1.83, 5.298, 23.016], [8.23, 0.048, 23.44], [7.083, 8.797, 23.017], [9.484, 5.957, 12.375], [1.831, 1.796, 23.016], [4.37, 0.188, 15.306], [0.579, 5.299, 21.43], [1.424, 2.149, 18.742], [1.492, 5.333, 16.663], [2.914, 5.29, 18.004], [3.302, 1.8, 21.627], [8.553, 8.798, 21.627], [8.55, 5.3, 21.626], [10.027, 8.097, 18.073], [9.354, 3.411, 19.778], [8.786, 6.724, 17.363], [9.655, 2.011, 17.163], [8.229, 3.55, 23.444], [5.829, 1.79, 21.434], [7.168, 5.781, 16.71], [0.578, 1.79, 21.432], [3.033, 8.796, 19.337], [6.763, 5.628, 18.842], [7.081, 1.797, 23.018], [4.948, 8.916, 15.833], [5.296, 1.69, 16.165], [1.724, 9.156, 16.187], [3.251, 1.956, 19.337], [8.754, 5.269, 19.123], [4.416, 3.55, 21.92], [8.82, 3.217, 15.517], [2.979, 7.048, 23.441], [5.83, 8.796, 21.434], [8.383, 9.405, 18.439], [9.667, 0.049, 21.915], [7.082, 5.298, 23.018], [3.302, 8.798, 21.627], [0.538, 3.55, 23.386], [4.417, 7.05, 21.917], [5.789, 0.05, 23.39], [0.538, 0.049, 23.388], [3.816, 0.051, 19.761], [4.663, 5.336, 18.91], [4.173, 7.149, 19.693], [9.667, 7.049, 21.915], [8.628, 0.252, 16.121], [5.202, 8.584, 13.75], [7.66, 2.652, 11.166], [3.391, 10.176, 13.416], [9.436, 1.437, 14.608], [3.554, 6.697, 13.398], [6.746, 9.016, 18.16], [-0.096, 2.91, 18.438], [3.113, 8.26, 14.937], [8.347, 3.585, 13.072], [6.138, 7.702, 17.204], [3.505, 8.951, 17.368], [3.006, 5.189, 15.237], [6.325, 4.713, 11.538], [0.987, 7.21, 16.698], [0.39, 4.631, 13.31], [1.692, 6.073, 12.878], [1.251, 9.058, 18.586], [5.32, 5.544, 14.177], [1.637, 10.496, 14.736], [0.312, 0.923, 13.06]]}, "run_times": ["melt and quench of 2 cells with the learned potential PET-MAD, 64 runs (165 atoms): 2,014 to 6,081 s each on 4 vCPUs (AMD EPYC, Intel Xeon).", "r²SCAN relaxation, 128 runs (165 atoms): 111 to 1,196 s each on 16 vCPUs (AMD EPYC, Intel Xeon).", "HSE06 single point, 4 runs (165 atoms): 721 to 975 s each on 16 vCPUs (AMD EPYC, Intel Xeon)."]}